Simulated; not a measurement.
{"formula": "Au7Ga", "space_group": "Fm-3m", "property": "relaxed structure and formation energy", "method": {"name": "r²SCAN", "program": "dft", "known_error": "On alloys and other crystals with few anions or none in our tests, it missed measured formation enthalpies by 0.05 eV per atom and volumes by 1.5% on average. Its competing phases and elements may have used any of our builds. Put on one zero, their energies agreed within 0.13 meV per atom in nine of ten, but about one magnetic run in fifty ended in another state."}, "notes": ["A learned potential took the relaxation's first steps, and DFT finished it. No distortion of lower symmetry was looked for, except any that an order of spins or orbitals brings, so the crystal may be unstable against one.", "The values with spin–orbit coupling rest on a further run, with no atom moved. All the others leave it out.", "The hull is built from a list of measured and predicted phases of these elements, in the same method. Most of those were relaxed by a learned potential and then loosely by DFT, which in a few left the potential's cell as it was.", "In our tests the cohesive energies of 22 transition metals missed by 0.4 eV per atom on average, and a compound carries its elements' errors in proportion.", "The states at the Fermi level are averaged over about 0.1 eV.", "A label such as Au1 counts that element's sites, in the structure's order.", "The formation energy is relative to fcc Au and α-Ga.", "Our list of phases has no other structure of this formula, so none was compared."], "structure": {"cell": {"a": 8.22}, "sites": [["Au", "4a", 0, 0, 0], ["Au", "24d", 0, 0.25, 0.25], ["Ga", "4b", 0.5, 0.5, 0.5]], "relaxed_in": "r²SCAN", "before_relaxation": {"source": "a calculated one from the Alexandria database", "space_group": "Fm-3m", "cell": {"a": 8.317}, "sites": [["Au", "4a", 0, 0, 0], ["Au", "24d", 0, 0.25, 0.25], ["Ga", "4b", 0.5, 0.5, 0.5]]}}, "values": {"formation_energy_eV_per_atom": -0.019, "energy_above_hull_meV_per_atom": 40, "cohesive_energy_eV_per_atom": 3.37, "band_gap_eV": 0.0, "states_at_fermi_level_per_eV_per_atom": 0.31, "unenhanced_sommerfeld_coefficient_mJ_per_K2_per_mol_of_atoms": 0.74, "density_g_per_cm3": 17.32, "volume_Å3_per_atom": 17.36, "magnetic_order": "none", "formation_energy_with_spin_orbit_eV_per_atom": -0.017, "band_gap_with_spin_orbit_eV": 0.0, "states_at_fermi_level_with_spin_orbit_per_eV_per_atom": 0.34, "dimensions_of_bonding": 3, "is_polar": false, "nearest_neighbours_Å": {"Au–Au": 2.91, "Au–Ga": 2.91}, "neighbours": {"Au1": "12 Au at 2.91 Å [cuboctahedron]", "Au2": "10 Au at 2.91 Å and 2 Ga at 2.91 Å [cuboctahedron]", "Ga": "12 Au at 2.91 Å [cuboctahedron]"}, "lowest_mixture_of_other_formulas": [{"formula": "Au", "share_of_atoms": 0.688}, {"formula": "Au3Ga2", "space_group": "Pnma", "share_of_atoms": 0.312, "formation_energy_eV_per_atom": -0.187, "structure_is_from": "Alexandria"}], "energy_above_that_mixture_meV_per_atom": 40}, "notes_on_the_results": {"notes": ["The relaxed crystal is itself among the listed phases, one from Alexandria.", "No lower state came from starting with parallel spins."]}, "run_times": {"relaxation_and_ground_state": ["The learned potential PET-MAD, first guess at the structure, which DFT may not use (8 atoms): 14 s on 4 vCPUs (AMD EPYC).", "r²SCAN single point, 5 runs (8 atoms): from 6 s (4×4×4 k-mesh, spin-polarised) to 10 s (9×9×9 k-mesh) on 4 vCPUs (AMD EPYC), summing to 36 s.", "r²SCAN relaxation (8 atoms, 7×7×7 k-mesh, 5 steps): 10 s on 4 vCPUs (AMD EPYC).", "r²SCAN single point with band energies (8 atoms, 7×7×7 k-mesh, bands at 72 k-points): 12 s on 4 vCPUs (AMD EPYC).", "r²SCAN single point with density of states (8 atoms, 5×5×5 k-mesh, 10×10×10 k-mesh for the density of states): 10 s on 4 vCPUs (AMD EPYC).", "r²SCAN+SOC single point with density of states (8 atoms, 5×5×5 k-mesh, 10×10×10 k-mesh for the density of states): 10 s on 16 vCPUs (AMD EPYC).", "Together these used 8.1 vCPU-minutes."]}}